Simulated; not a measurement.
{"material": "amorphous Hf₇₁Al₂₂Sc₇ oxynitride with 25% N", "family": "amorphous high-κ oxides", "design": {"base": "Hf", "second": "Al", "second_percent": 22, "third": "Sc", "third_percent": 7, "fourth": null, "fourth_percent": 0, "nitrogen": 25}, "nominal_atomic_percent": {"Al": 8.31, "Hf": 26.8, "N": 15.56, "O": 46.69, "Sc": 2.64}, "method": "One cell of this glass, which learned potentials quenched from the melt and DFT then relaxed. One cell's values scatter about the glass's. Springs kept the hot anions from pairing. So fast a quench leaves more disorder than a real glass has, and the composition may really crystallise or unmix. VASP then calculated the cells in r²SCAN+rVV10 at one k-point, without spin. A cell counts as relaxed if no force is over 0.15 eV/Å. A learned potential proposes how the ions follow a strain or a field, and directions in which it slides are pinned. That can leave one cell's modulus a fifth too high. The moduli are Voigt's averages, an upper bound. Neighbours are counted within 1.32 times the cation's usual distance to its three nearest anions, and their means are over the cations. The mean bond length averages each kind of bond's median. The formation energy is from the elements' crystals and molecules, whose runs had their own cutoff and k-meshes, with no correction. The electrons' responses are plain r²SCAN's. The spectrum is of independent electrons on a finer mesh, with the empty bands raised by HSE06's shift. Tauc's line is fitted where α is 30,000 to 200,000 per cm, and no gap is given where it ends well below the cells' lowest transitions. The index is at 633 nm, from ε∞ in a finite field, with that spectrum's dispersion.", "check_against_measurements": {"summary": "Against measurements on dense films and bulk glasses of oxides and oxynitrides, this method's mean error, and its root-mean-square error in a change, were: density 1% low and 5% (45 cases); Young's modulus 18% low and 21% (29 cases); index 1% high and 3% (34 cases); dielectric constant κ 3% low and 37% (76 cases); Tauc gap 13% low and 23% (31 cases, and 1 with no value). Over amorphous materials of all sorts, they were 1% high and 2% for 50 bond lengths, and 1% high and 13% for 53 coordination numbers. No formation energy or thermal conductivity was compared.", "properties": {"density": {"bar": "met", "least_change_taken_as_resolved": "12%"}, "Young's modulus": {"bar": "missed, with an error in a change of 21% (23% among films), against a bar of 11% and 64% for predicting no change", "least_change_taken_as_resolved": "26%"}, "refractive index": {"bar": "missed, with an error in a change of 4.1% among films, against a bar of 3.5% and 19% for predicting no change", "least_change_taken_as_resolved": "7%"}, "dielectric constant κ": {"bar": "missed, with an error in a change of 37% (45% among films), against a bar of 15% and 90% for predicting no change", "least_change_taken_as_resolved": "57%"}, "Tauc gap": {"bar": "missed, with an error in a change of 23%, against a bar of 9% and 39% for predicting no change", "least_change_taken_as_resolved": "26%"}, "mean bond length": {"bar": "missed, with an error in a change of 2.7% among films, against a bar of 2% and 22% for predicting no change", "least_change_taken_as_resolved": "4%"}, "mean coordination number": {"bar": "missed, with an error in a change of 13% (15% among films), against a bar of 10% and 69% for predicting no change", "least_change_taken_as_resolved": "17%"}}}, "atoms_in_the_cell": {"Al": 9, "Hf": 27, "N": 16, "O": 48, "Sc": 3}, "density_g_per_cm3": 7.996, "youngs_modulus_gpa": 148.672, "mean_coordination": 5.641, "mean_bond_length_angstrom": 2.066, "formation_energy_ev_per_atom": -3.083, "static_dielectric_constant": 18.501, "refractive_index": 2.175, "tauc_gap_ev": 3.723, "bulk_modulus_gpa": 131.871, "shear_modulus_gpa": 56.654, "electronic_dielectric_constant": 4.53, "hse06_gap_between_levels_at_gamma_ev": 3.714, "failures": [], "structure_from_the_learned_potential": {"cubic_cell_side_angstrom": 10.891, "positions_angstrom": {"Al": [[4.331, 5.799, 1.304], [0.606, 10.241, 8.234], [10.398, 7.303, 6.84], [10.522, 9.661, 10.554], [1.07, 9.372, 1.96], [1.399, 6.607, 1.802], [1.599, 2.251, 8.292], [5.315, 0.512, 0.161], [10.407, 2.548, 5.71]], "Hf": [[1.639, 5.042, 6.589], [4.408, 7.648, 6.834], [2.394, 0.218, 4.405], [7.573, 8.818, 0.342], [10.489, 9.964, 5.147], [1.961, 3.859, 3.338], [8.59, 1.04, 10.055], [7.845, 5.862, 6.324], [4.665, 8.691, 10.247], [4.985, 8.729, 2.646], [5.612, 3.386, 0.272], [10.086, 6.683, 10.771], [1.78, 4.48, 10.735], [4.879, 5.284, 4.913], [4.015, 0.572, 7.747], [7.115, 2.991, 7.428], [7.545, 2.926, 4.02], [7.27, 6.119, 2.361], [9.93, 4.393, 8.415], [10.229, 5.597, 4.235], [9.969, 3.645, 1.465], [4.601, 2.085, 3.13], [3.992, 4.378, 8.552], [2.124, 1.566, 1.002], [7.693, 8.588, 4.719], [1.702, 7.103, 8.951], [1.825, 7.603, 4.815]], "N": [[3.879, 4.549, 10.698], [5.638, 9.786, 0.968], [3.961, 3.804, 3.949], [9.996, 5.449, 6.306], [1.489, 5.592, 4.529], [1.913, 4.935, 8.697], [4.231, 1.798, 0.99], [3.857, 5.38, 6.732], [2.44, 1.782, 3.121], [10.076, 10.88, 9.14], [1.327, 6.515, 10.884], [0.423, 3.2, 7.233], [6.618, 4.286, 5.541], [10.108, 4.562, 10.517], [1.076, 3.316, 1.511], [1.484, 7.096, 6.862]], "O": [[10.518, 9.253, 7.095], [7.967, 4.879, 8.026], [10.712, 5.856, 2.175], [3.556, 10.106, 3.13], [5.273, 6.361, 3.061], [3.815, 7.523, 4.942], [6.15, 7.054, 6.126], [3.856, 0.721, 5.637], [8.948, 10.313, 0.75], [1.102, 9.02, 9.426], [9.603, 1.86, 0.715], [6.233, 3.114, 2.344], [6.068, 5.283, 0.932], [6.645, 1.649, 10.732], [10.878, 3.562, 4.261], [1.624, 9.541, 5.427], [10.562, 7.753, 4.855], [8.931, 9.878, 3.821], [1.886, 8.014, 2.723], [8.606, 2.553, 5.884], [1.658, 2.395, 10.047], [7.408, 10.316, 9.528], [0.193, 0.934, 5.438], [0.496, 10.399, 3.26], [5.895, 9.352, 4.413], [8.283, 6.84, 0.812], [9.216, 8.41, 9.894], [10.439, 6.553, 8.669], [4.736, 9.617, 7.127], [4.147, 7.561, 0.981], [4.34, 10.727, 9.664], [9.034, 1.965, 3.197], [5.836, 3.614, 9.007], [1.904, 0.489, 7.901], [10.787, 8.451, 1.035], [6.203, 1.421, 4.281], [5.908, 1.348, 7.332], [3.369, 2.563, 7.963], [7.804, 10.085, 6.204], [8.2, 6.583, 4.291], [8.581, 7.738, 6.761], [8.653, 2.563, 8.673], [2.692, 5.395, 2.018], [6.343, 7.936, 9.845], [7.08, 8.198, 2.49], [3.697, 7.532, 8.812], [1.094, 10.698, 0.763], [8.571, 4.54, 2.892]], "Sc": [[9.653, 0.381, 2.342], [8.554, 9.453, 8.129], [6.002, 0.022, 5.706]]}}, "structure_relaxed_by_dft": {"cubic_cell_side_angstrom": 10.872, "positions_angstrom": {"Al": [[4.329, 5.794, 1.29], [0.615, 10.219, 8.222], [10.384, 7.298, 6.854], [10.51, 9.632, 10.544], [1.053, 9.346, 1.967], [1.405, 6.599, 1.787], [1.607, 2.241, 8.269], [5.313, 0.515, 0.166], [10.392, 2.529, 5.687]], "Hf": [[1.6, 5.026, 6.557], [4.411, 7.643, 6.806], [2.346, 0.252, 4.418], [7.56, 8.789, 0.368], [10.434, 9.936, 5.147], [1.948, 3.863, 3.327], [8.573, 1.04, 10.044], [7.839, 5.866, 6.326], [4.664, 8.684, 10.23], [4.93, 8.703, 2.661], [5.606, 3.389, 0.267], [10.064, 6.66, 10.739], [1.786, 4.468, 10.722], [4.852, 5.262, 4.897], [4.013, 0.587, 7.733], [7.105, 2.99, 7.407], [7.529, 2.924, 4.011], [7.249, 6.099, 2.367], [9.908, 4.356, 8.411], [10.206, 5.621, 4.222], [9.952, 3.615, 1.494], [4.588, 2.05, 3.134], [3.995, 4.394, 8.53], [2.113, 1.543, 0.993], [7.653, 8.57, 4.697], [1.712, 7.091, 8.928], [1.833, 7.609, 4.806]], "N": [[3.886, 4.552, 10.674], [5.629, 9.768, 0.977], [3.932, 3.764, 3.979], [9.999, 5.444, 6.305], [1.502, 5.607, 4.512], [1.918, 4.913, 8.673], [4.222, 1.8, 0.989], [3.859, 5.424, 6.722], [2.421, 1.776, 3.091], [10.061, 10.85, 9.128], [1.311, 6.496, 10.855], [0.419, 3.178, 7.212], [6.605, 4.277, 5.535], [10.061, 4.537, 10.512], [1.07, 3.296, 1.5], [1.471, 7.102, 6.848]], "O": [[10.508, 9.228, 7.093], [7.954, 4.864, 8.014], [10.724, 5.809, 2.188], [3.535, 10.112, 3.129], [5.236, 6.336, 3.052], [3.826, 7.548, 4.907], [6.167, 7.077, 6.098], [3.856, 0.747, 5.605], [8.922, 10.289, 0.747], [1.104, 8.998, 9.417], [9.605, 1.838, 0.71], [6.21, 3.14, 2.362], [6.069, 5.284, 0.924], [6.651, 1.649, 10.744], [0.009, 3.571, 4.276], [1.598, 9.533, 5.421], [10.536, 7.75, 4.833], [8.897, 9.857, 3.784], [1.895, 8.001, 2.716], [8.596, 2.551, 5.864], [1.666, 2.38, 10.02], [7.391, 10.3, 9.507], [0.217, 0.925, 5.41], [0.475, 10.369, 3.26], [5.866, 9.354, 4.403], [8.293, 6.838, 0.86], [9.196, 8.389, 9.886], [10.43, 6.531, 8.659], [4.732, 9.622, 7.099], [4.131, 7.556, 0.972], [4.342, 10.719, 9.644], [9.048, 1.992, 3.175], [5.827, 3.597, 8.989], [1.909, 0.483, 7.873], [10.757, 8.416, 1.05], [6.212, 1.398, 4.254], [5.904, 1.355, 7.314], [3.367, 2.577, 7.927], [7.824, 10.069, 6.165], [8.192, 6.572, 4.29], [8.575, 7.726, 6.781], [8.647, 2.543, 8.646], [2.69, 5.378, 1.991], [6.344, 7.905, 9.854], [7.03, 8.169, 2.507], [3.706, 7.532, 8.788], [1.082, 10.656, 0.759], [8.557, 4.539, 2.909]], "Sc": [[9.628, 0.368, 2.343], [8.55, 9.438, 8.129], [5.996, 0.026, 5.701]]}}, "run_times": ["melt and quench on the learned potential PET-MAD-S 1.6 (with VASP's single points, to correct its pressure), 6 runs (98 to 103 atoms): 4,948 to 5,575 s each on 4 vCPUs (Intel Xeon).", "r²SCAN+rVV10 relaxation in VASP, 6 runs (98 to 103 atoms): 362 to 1,461 s each on 16 vCPUs (AMD EPYC, Intel Xeon).", "r²SCAN response to a field in VASP, 4 runs (98 to 103 atoms): 1,671 to 4,203 s each on 16 vCPUs (AMD EPYC).", "r²SCAN+rVV10 force constants in VASP, 4 runs (98 to 103 atoms): 731 to 969 s each on 16 vCPUs (AMD EPYC).", "r²SCAN+rVV10 elastic constants in VASP, 6 runs (98 to 103 atoms): 872 to 1,999 s each on 16 vCPUs (AMD EPYC).", "HSE06 levels in VASP, 4 runs (98 to 103 atoms): 245 to 318 s each on 16 vCPUs (AMD EPYC).", "r²SCAN optical spectrum in VASP, 4 runs (98 to 103 atoms): 782 to 1,816 s each on 16 vCPUs (AMD EPYC)."]}